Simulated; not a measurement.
{"formula": "Rb3IrF7", "space_group": "Cm", "property": "Bader charges", "method": {"name": "r²SCAN, with Bader's analysis of the density", "program": "our DFT code", "known_error": "In our tests on over 100 crystals, our DFT code's and VASP's mean charges of an element differed by 0.01 e in the median, and by about 0.3 e at most, in perchlorates, where our DFT code's match a calculation with all the electrons."}, "notes": ["Sites are numbered by element in the order of the structure's list, and are given only where an element's atoms differ by 0.05 e or more.", "A Bader charge is not an oxidation state: in a salt it's usually smaller, and in an alloy it also counts how the atoms share the space.", "Our own script averages the atoms' charges, and gives any maximum of the density on a bond between two like atoms of a non-metal or metalloid to those atoms.", "The values leave out spin–orbit coupling.", "The remaining notes are on the crystal's structure and ground state.", "With spin–orbit coupling a gap in r²SCAN is usually too narrow, so it needn't be nearer the real one than the gap without.", "The magnetic orders were compared without spin–orbit coupling, which is strong on Ir, and can change which is lowest.", "r²SCAN can choose the wrong magnetic order, or give one to a crystal that really has none."], "caution": "The crystal's structure or ground state is in some doubt; see the notes after the results.", "values": {"mean_charges_e": {"Rb": 0.91, "Ir": 2.14, "F": -0.7}, "charges_of_unlike_sites_e": {"F1": -0.7, "F2": -0.69, "F3": -0.88, "F4": -0.65, "F5": -0.66}, "mean_basin_volumes_Å3": {"Rb": 26.3, "Ir": 12.2, "F": 15.9}}, "structure": {"cell": {"a": 7.493, "b": 8.074, "c": 7.185, "beta": 107.39}, "sites": [["Rb", "2a", 0, 0, 0], ["Rb", "4b", 0.1133, 0.2649, 0.5408], ["Ir", "2a", 0.5012, 0, 0.0467], ["F", "2a", 0.3929, 0, 0.2704], ["F", "2a", 0.6031, 0, 0.8222], ["F", "2a", 0.9103, 0, 0.6044], ["F", "4b", 0.1724, 0.33, 0.1803], ["F", "4b", 0.3293, 0.1676, 0.908]], "relaxed_in": "r²SCAN", "starting_structure": "a calculated one from the Alexandria database"}, "ground_state": {"method": "r²SCAN", "program": "our DFT code", "energy_above_hull_meV_per_atom": 51, "magnetic_order": "ferromagnetic", "kind_of_order_is_decided_in_this_method": false}, "notes_on_the_results": {"notes": ["The basins leave out 2% of the cell, where the density is under 0.001 electrons per bohr³.", "The remaining notes are on the crystal's structure and ground state.", "The crystal's relaxation moved far from the starting structure.", "The magnetic order is undecided, since the lowest states are too close to rank with confidence.", "Without a U, the gap in r²SCAN of a compound with moments on an open d shell can be several times too narrow.", "Spin–orbit coupling takes the ground state's largest spin moment from 0.51 to 0.31 μB."]}, "run_times": {"this_property": ["Our DFT code, r²SCAN single point with Bader charges (11 atoms, 200 k-points, spin-polarised): 51 s on 16 vCPUs (Intel Xeon)."]}}